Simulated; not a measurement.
{"formula": "SrSO4", "space_group": "P6_422", "property": "phonon spectrum", "method": {"name": "harmonic phonons by finite displacements in r²SCAN", "program": "The DFT code for the forces and phonopy 4.13 for the interpolation, with our own scripts for the force constants and sums", "known_error": "In our tests of r²SCAN on insulators without moments, the highest optical frequency at Γ, without any longitudinal shift, was typically 1.3% from the measured one (91 crystals) and the entropy at 298 K 1.2% (62), with nine in ten within about 6 and 4%, but one soft polar mode was 30% too low."}, "notes": ["The force constants are from frozen waves at 4 distinct wavevectors, on a superlattice that is at least 13 Å across.", "The LO–TO splitting is from Born charges and ε∞ found by perturbation theory with r²SCAN.", "The optical frequencies at Γ are without the shift of the longitudinal modes.", "The sums over the modes are given whether or not the crystal survives to each temperature, and leave out anharmonicity and thermal expansion.", "An instability between the calculated wavevectors could be missed, as could a weak one to a uniform strain.", "The Debye temperature is that of a Debye spectrum with the same mean frequency, and can lie far from the usual one, which rests on the sound waves.", "The dispersion's lines are in the reciprocal axes of the conventional cell, and run from Γ up to the wave that doubles the primitive cell. A point with * is interpolated, which is least sure for the lowest branches, and can make a real mode imaginary. At ζ = 0 the longitudinal modes have their shift for that direction.", "The remaining notes are on the crystal's structure and ground state.", "The gap in r²SCAN is typically 20 to 30% too narrow, by our tests."], "values": {"has_imaginary_modes": false, "highest_frequency_cm-1": 1216, "optical_frequencies_at_gamma_cm-1": [32, 93, 97, 97, 101, 108, 108, 123, 128, 128, 148, 148, 154, 154, 167, 186, 189, 189, 192, 192, 205, 215, 215, 215, 414, 414, 436, 482, 497, 497, 584, 584, 596, 605, 613, 613, 647, 655, 655, 1002, 1002, 1006, 1094, 1098, 1098, 1126, 1131, 1131, 1142, 1156, 1156], "highest_longitudinal_frequency_at_gamma_cm-1": 1216, "frequencies_at_zone_boundary_cm-1": {"M": [20, 55, 65, 90, 91, 92, 93, 98, 114, 118, 139, 144, 146, 153, 157, 162, 164, 167, 184, 188, 191, 193, 200, 201, 212, 214, 214, 415, 422, 427, 487, 492, 497, 585, 597, 601, 601, 605, 615, 651, 654, 656, 1002, 1003, 1004, 1097, 1105, 1117, 1131, 1136, 1136, 1149, 1169, 1179], "A": [56, 57, 57, 75, 79, 79, 112, 121, 121, 134, 134, 148, 148, 149, 151, 158, 162, 162, 175, 189, 201, 201, 208, 208, 212, 212, 217, 408, 428, 428, 484, 484, 487, 583, 594, 594, 605, 605, 611, 663, 663, 663, 1003, 1003, 1004, 1101, 1101, 1112, 1115, 1126, 1132, 1132, 1203, 1203], "L": [58, 79, 87, 89, 92, 97, 112, 118, 123, 136, 136, 141, 150, 156, 164, 167, 168, 179, 180, 183, 186, 196, 201, 208, 209, 209, 215, 415, 422, 426, 481, 483, 485, 588, 593, 595, 605, 605, 610, 659, 661, 664, 1003, 1003, 1003, 1103, 1104, 1104, 1117, 1117, 1128, 1144, 1195, 1208]}, "dispersion_cm-1": {"(ζ, 0, 0)": {"ζ = 0": [0, 0, 0, 32, 93, 97, 97, 101, 108, 110, 123, 128, 137, 148, 148, 154, 156, 167, 186, 189, 192, 192, 193, 205, 215, 215, 261, 414, 414, 436, 482, 497, 497, 584, 593, 596, 605, 613, 614, 647, 655, 655, 1002, 1002, 1006, 1094, 1098, 1124, 1126, 1131, 1142, 1156, 1156, 1188], "ζ = 1/4*": [20, 34, 59, 68, 81, 91, 93, 99, 115, 123, 131, 137, 142, 146, 150, 156, 159, 167, 185, 189, 192, 192, 195, 204, 210, 214, 246, 415, 417, 432, 484, 495, 497, 585, 595, 597, 603, 610, 614, 649, 654, 656, 1002, 1002, 1005, 1097, 1100, 1121, 1127, 1134, 1138, 1153, 1163, 1185], "ζ = 1/2": [20, 55, 65, 90, 91, 92, 93, 98, 114, 118, 139, 144, 146, 153, 157, 162, 164, 167, 184, 188, 191, 193, 200, 201, 212, 214, 214, 415, 422, 427, 487, 492, 497, 585, 597, 601, 601, 605, 615, 651, 654, 656, 1002, 1003, 1004, 1097, 1105, 1117, 1131, 1136, 1136, 1149, 1169, 1179]}, "(ζ, ζ, 0)": {"ζ = 0": [0, 0, 0, 32, 93, 97, 97, 101, 108, 110, 123, 128, 137, 148, 148, 154, 156, 167, 186, 189, 192, 192, 193, 205, 215, 215, 261, 414, 414, 436, 482, 497, 497, 584, 593, 596, 605, 613, 614, 647, 655, 655, 1002, 1002, 1006, 1094, 1098, 1124, 1126, 1131, 1142, 1156, 1156, 1188], "ζ = 1/3*": [61, 61, 72, 72, 86, 88, 88, 103, 110, 136, 144, 145, 145, 158, 158, 161, 162, 162, 189, 189, 190, 193, 193, 201, 207, 214, 214, 416, 423, 423, 489, 489, 498, 586, 597, 597, 605, 605, 615, 653, 653, 655, 1002, 1003, 1003, 1099, 1111, 1111, 1133, 1133, 1141, 1164, 1164, 1167], "ζ = 1/2": [20, 55, 65, 90, 91, 92, 93, 98, 114, 118, 139, 144, 146, 153, 157, 162, 164, 167, 184, 188, 191, 193, 200, 201, 212, 214, 214, 415, 422, 427, 487, 492, 497, 585, 597, 601, 601, 605, 615, 651, 654, 656, 1002, 1003, 1004, 1097, 1105, 1117, 1131, 1136, 1136, 1149, 1169, 1179]}, "(0, 0, ζ)": {"ζ = 0": [0, 0, 0, 32, 93, 97, 97, 101, 108, 108, 123, 128, 128, 148, 148, 154, 154, 167, 189, 189, 192, 192, 205, 215, 215, 215, 267, 414, 414, 436, 482, 497, 497, 584, 584, 596, 605, 613, 613, 655, 655, 664, 1002, 1002, 1006, 1094, 1098, 1098, 1131, 1131, 1142, 1156, 1156, 1216], "ζ = 1/4*": [32, 34, 48, 82, 84, 93, 100, 108, 114, 117, 125, 129, 137, 150, 150, 153, 167, 169, 179, 187, 190, 196, 204, 213, 214, 217, 251, 410, 421, 434, 481, 492, 492, 583, 588, 597, 603, 610, 612, 658, 660, 665, 1002, 1003, 1005, 1096, 1100, 1103, 1125, 1131, 1134, 1139, 1182, 1214], "ζ = 1/2": [56, 57, 57, 75, 79, 79, 112, 121, 121, 134, 134, 148, 148, 149, 151, 158, 162, 162, 175, 189, 201, 201, 208, 208, 212, 212, 217, 408, 428, 428, 484, 484, 487, 583, 594, 594, 605, 605, 611, 663, 663, 663, 1003, 1003, 1004, 1101, 1101, 1112, 1115, 1126, 1132, 1132, 1203, 1203]}}, "density_of_states": {"bin_width_cm-1": 100, "percent_of_modes": [12, 30, 8, 0, 11, 5, 11, 0, 0, 0, 7, 15, 1]}, "mean_frequency_cm-1": 472, "mean_frequency_by_element_cm-1": {"Sr": 137, "S": 688, "O": 501}, "debye_temperature_of_the_mean_frequency_K": 905, "widest_gap_cm-1": 337, "branch_groups": [{"branches": 27, "range_cm-1": [0, 267], "kinetic_energy_percent": {"O": 56, "Sr": 33, "S": 11}}, {"branches": 3, "range_cm-1": [408, 436], "kinetic_energy_percent": {"O": 100}}, {"branches": 3, "range_cm-1": [481, 498], "kinetic_energy_percent": {"O": 100}}, {"branches": 6, "range_cm-1": [583, 615], "kinetic_energy_percent": {"O": 78, "S": 22}}, {"branches": 3, "range_cm-1": [647, 665], "kinetic_energy_percent": {"O": 77, "S": 23}}, {"branches": 3, "range_cm-1": [1002, 1006], "kinetic_energy_percent": {"O": 100}}, {"branches": 9, "range_cm-1": [1094, 1216], "kinetic_energy_percent": {"O": 56, "S": 44}}], "zero_point_energy_meV_per_atom": 87.7, "vibrational_free_energy_meV_per_atom": {"50 K": 87, "100 K": 85, "200 K": 74, "298 K": 57, "600 K": -29, "1000 K": -195}, "vibrational_entropy_J_per_K_mol_atoms": {"50 K": 1.9, "100 K": 6.4, "200 K": 14.2, "298 K": 20.3, "600 K": 33.7, "1000 K": 45.3}, "isochoric_heat_capacity_J_per_K_mol_atoms": {"50 K": 4.1, "100 K": 8.9, "200 K": 13.6, "298 K": 16.7, "600 K": 21.5, "1000 K": 23.5}, "isochoric_specific_heat_at_298_K_J_per_g_K": 0.544, "mean_on_site_force_constant_N_per_m": {"Sr": 116, "S": 1257, "O": 361}, "rms_displacement_along_one_axis_at_298_K_Å": {"Sr": 0.097, "S": 0.096, "O": 0.125}, "rms_displacement_along_one_axis_at_0_K_Å": {"Sr": 0.042, "S": 0.045, "O": 0.065}, "rms_displacement_by_axis_at_298_K_Å": {"Sr": {"c": 0.085, "perpendicular to c": 0.102}, "S": {"c": 0.08, "perpendicular to c": 0.104}, "O": {"c": 0.107, "perpendicular to c": 0.133}}}, "measured": ["Measured on SrSO4 (celestite, Pnma): heat capacity 100 J/(mol K).", "Measured on SrSO4 (Pnma): heat capacity 26.2 cal/(mol K) (293 to 369 K).", "Measured on SrSO4 (celestine, Pnma): heat capacity 104 J/(mol K) (291 to 324 K, mean over the temperature range).", "Measured on SrSO4 (Pnma): highest zone-centre phonon 1190 cm⁻¹ (295 K, Raman spectroscopy).", "Measured on SrSO4 (celestite, Pnma): standard entropy 117 J/(mol K) (298.15 K).", "Measured on SrSO4 (Pnma): standard entropy 19.5 J/(K·mol of atoms) (298 K).", "Measured on SrSO4 (Pnma): standard entropy 117 J/(mol K) (298 K)."], "structure": {"cell": {"a": 7.32, "c": 6.513}, "sites": [["Sr", "3c", 0.5, 0, 0], ["S", "3d", 0.5, 0, 0.5], ["O", "12k", 0.1317, 0.4503, 0.6977]], "relaxed_in": "r²SCAN", "starting_structure": "a guess, made by putting other elements into another crystal's structure, and relaxing or resizing it with learned potentials"}, "ground_state": {"method": "r²SCAN", "program": "dft", "energy_above_hull_meV_per_atom": 21, "magnetic_order": "none"}, "notes_on_the_results": {"notes": ["The zone's boundary is listed only where a wave doubles the cell. The softest mode there has 44% of its kinetic energy on Sr, 38% on O and 18% on S, and moves the atoms mostly perpendicular to c.", "The remaining notes are on the crystal's structure and ground state.", "The crystal lies 21 meV per atom above another structure of this formula, one built by analogy with a form of SrSeO₄, in space group P2_1/c.", "Another structure of this formula, a measured one (COD 9004483) in space group Pnma, lies 19 meV per atom below the crystal."]}, "run_times": {"this_property": ["r²SCAN single point, 11 runs (18 atoms, 48 k-points): 30 to 40 s each on 4 vCPUs (Intel Xeon), summing to 6.9 min.", "r²SCAN single point, 35 runs (36 atoms, 24 k-points): 16 to 52 s each on 16 vCPUs, summing to 16 min.", "r²SCAN DFPT permittivity and Born charges with their ground state (18 atoms, 4×4×4 k-mesh, further k-points of its own for the field's response): 13 s on 16 vCPUs (Intel Xeon).", "phonopy, phonon spectrum and thermal properties from given force constants (18 atoms): 4 s on 4 vCPUs (AMD EPYC).", "phonopy, phonon density of states from given force constants (18 atoms): 2 s on 4 vCPUs (AMD EPYC).", "phonopy, phonon dispersion from given force constants (18 atoms): 2 s on 4 vCPUs (AMD EPYC).", "Together these used 4.8 vCPU-hours."]}}